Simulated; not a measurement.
{"formula": "Hf2TiFe2Pd2As4", "space_group": "Pm", "property": "magnetic ground state among collinear orders", "method": {"name": "r²SCAN", "program": "dft", "known_error": "On metals of V to Ni other than oxides and halides in our tests, it told rightly whether a magnet has a net moment or is an antiferromagnet in 82 of 96, made strong magnets' net moments 14% too large on average, and gave moments to 13 of 22 that have no magnetic order. Its competing phases and elements may have used any of our builds. Put on one zero, their energies agreed within 0.13 meV per atom in nine of ten, but about one magnetic run in fifty ended in another state."}, "notes": ["The moments are spins alone, and a site's is that within a sphere whose radius is about 0.4 of its atom's shortest bond.", "A label such as Hf1 counts that element's sites, in the structure's order.", "The values with spin–orbit coupling rest on a further run, with no atom moved and the spins started along c. All the others leave it out.", "Moments that are too large can reverse the polarisation's sign, as they do in iron.", "r²SCAN puts the magnetic metals Cr, Fe and Co too low in energy beside many of their compounds, so one that has been made can seem unstable, most of all where that element is among its competing phases.", "In our tests r²SCAN made most magnetic metals' net moments too large, a few by over half. A weak moment can be several times too large, and even a large one may not be real."], "caution": "Some of these results are doubtful; see the notes after them.", "values": {"magnetic_order": "ferromagnetic", "kind_of_order_is_decided_in_this_method": true, "net_moment_μB_per_formula_unit": 4.1, "magnetisation_T": 0.26, "site_moments_μB": {"Hf1": -0.12, "Hf2": -0.1, "Ti": -0.25, "Fe1": 2.46, "Fe2": 2.48}, "spin_polarisation_at_fermi_level_percent": -53, "with_spin_orbit": {"sizes_of_spin_moments_μB": {"Ti": 0.24, "Fe": 2.47}, "net_spin_moment_μB_per_formula_unit": 4.11}, "without_it_on_the_same_k_points": {"sizes_of_spin_moments_μB": {"Ti": 0.25, "Fe": 2.47}, "net_spin_moment_μB_per_formula_unit": 4.11}, "list_of_orders": [{"order": "parallel spins", "energy_meV_per_magnetic_atom": 0}, {"order": "spins opposed in none of the Fe1–Fe2 pairs at 2.46 Å, none at 5.42 Å and half at 7.34 Å", "energy_meV_per_magnetic_atom": 15.4}, {"order": "spins opposed in none of the Fe1–Fe2 pairs at 2.46 Å, all at 5.42 Å and none at 7.34 Å", "energy_meV_per_magnetic_atom": 24}, {"order": "spins opposed in none of the Fe1–Fe2 pairs at 2.46 Å, none at 5.42 Å and all at 7.34 Å", "energy_meV_per_magnetic_atom": 26}, {"order": "spins opposed in all of the Fe1–Fe2 pairs at 2.46 Å, none at 5.42 Å and none at 7.34 Å", "energy_meV_per_magnetic_atom": 385}]}, "structure": {"cell": {"a": 6.461, "b": 3.788, "c": 7.548, "beta": 91.54}, "sites": [["Hf", "1a", 0, 0, 0], ["Hf", "1b", 0.0969, 0.5, 0.367], ["Ti", "1a", 0.5038, 0, 0.8646], ["Fe", "1a", 0.9378, 0, 0.6439], ["Fe", "1b", 0.1612, 0.5, 0.7294], ["Pd", "1a", 0.4057, 0, 0.25], ["Pd", "1b", 0.706, 0.5, 0.1202], ["As", "1a", 0.3203, 0, 0.5693], ["As", "1a", 0.7982, 0, 0.336], ["As", "1b", 0.3, 0.5, 0.0357], ["As", "1b", 0.7702, 0.5, 0.7848]], "relaxed_in": "r²SCAN", "starting_structure": "a calculated one from the Open Quantum Materials Database"}, "ground_state": {"method": "r²SCAN", "program": "dft", "energy_above_hull_meV_per_atom": 37}, "notes_on_the_results": {"notes": ["By their coarse meshes of k-points, the list's energies can be several meV off.", "The polarisation is averaged over about 0.1 eV, and is negative since it favours the minority spin.", "This is the lowest state found from 13 collinear starts. The list's distances and energies, per Fe, are from rougher runs with fewer k-points, on the structure relaxed from parallel spins. With the two compared states relaxed and with the full k-points, the best other state of short period (spins opposed in none of the pairs at 2.46 Å, all at 5.42 Å and none at 7.34 Å) lies 22 meV per Fe higher. An order that turns over less often, as with two layers up and two down, or unevenly, as with one spin in four, lies closer to parallel spins, at +14.4 meV per Fe with the full k-points, but isn't counted as the best other state. The list leaves out further states, from +42 up."]}}